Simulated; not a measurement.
{"formula": "Ba2PtZrO6", "space_group": "Fm-3m", "property": "point defect", "of": {"defect": "Ba vacancy"}, "method": {"name": "HSE06 supercell at one k-point, with the atoms held where r²SCAN left them after a search in PBEsol, and corrected for its size", "program": "VASP 6.6.1, with our DFT code for the band gap and the permittivities, and pydefect 0.10.1 for the correction", "known_error": "This sort of defect wasn't checked systematically, but donors' levels deeper than 0.1 eV were 0.3 eV from measured ones on average, and anion vacancies' 0.5 eV; it binds localised holes less deeply than our study in r²SCAN, by up to 2 eV in the widest gaps."}, "notes": ["At a charge of 0 or above, the vacancy's holes can bond the anions around it in many ways. So further starting structures brought those anions together, or moved one towards the empty site. The most promising new structures, if any, were also relaxed in r²SCAN, and count where it finds them clearly lower. A still lower one isn't ruled out.", "In such a compound of Pt, HSE06's gap may be too wide as well as too narrow, and the levels' depths err with it.", "The remaining notes are on the crystal's structure and ground state.", "In our tests on compounds of Rh, Ir, Pd, Pt or Au with oxygen or a halogen, the gap in r²SCAN was typically 30 to 50% narrower than HSE06's, which may itself be too wide.", "With spin–orbit coupling a gap in r²SCAN is usually too narrow, so it needn't be nearer the real one than the gap without."], "caution": "Some of these results are doubtful; see the notes after them.", "values": {"host_band_gap_eV": 3.31, "stable_charges": [0, -1, -2], "further_charges_may_be_stable": true, "transition_levels": [{"charges": "0/-1", "above_valence_band_eV": null, "below_conduction_band_eV": null}, {"charges": "-1/-2", "above_valence_band_eV": null, "below_conduction_band_eV": null}]}, "structure": {"cell": {"a": 8.211}, "sites": [["Ba", "8c", 0.25, 0.25, 0.25], ["Pt", "4a", 0, 0, 0], ["Zr", "4b", 0.5, 0.5, 0.5], ["O", "24e", 0.2464, 0, 0]], "relaxed_in": "r²SCAN", "starting_structure": "a calculated one from the Alexandria database"}, "ground_state": {"method": "r²SCAN", "program": "our DFT code", "energy_above_hull_meV_per_atom": 0, "magnetic_order": "none"}, "notes_on_the_results": {"notes": ["Charges from +2 to −2 were calculated, in a supercell of 60 atoms whose images lie 10.1 Å apart. There, at one mean-value k-point, away from Γ, VASP relaxed 19 defect structures with PBEsol, and then, with r²SCAN, the best at each charge that the defect held. A relaxation stops, often at its first step in the second functional, once it is predicted to gain under 4 meV more in the first or 8 meV in the second, and that gain is counted. One that runs out of steps may have up to 50 meV left. The size correction (after Kumagai and Oba) uses a static permittivity of 19.7.", "VASP then ran HSE06 on two of the defect's structures and on the perfect cell, with the atoms held. Those are the states that were stable in r²SCAN or might become so, and the hybrid hasn't tested any other charge. The valence-band top is the perfect cell's highest level, moved by r²SCAN's step from its k-point to the true top, and the gap of 3.3 eV is HSE06's by our DFT code. These values leave out spin–orbit coupling, which narrows the ground state's gap by 0.12 eV.", "A carrier is widely spread in the hybrid. In so small a cell its exchange with itself and the size correction then make its level too deep, so that isn't settled. In our tests such acceptors came out 0.15 to 0.35 eV deeper than measured.", "As the Fermi level rises through the gap, the defect's charge goes from 0 to −1, then −2. (0/−1) isn't settled: at a charge of 0, a further hole may well be held like the one before it, but this method can't show by how much. (−1/−2) isn't settled, and came out 0.38 eV above the valence-band top and 2.93 eV below the conduction-band bottom. It isn't known whether the defect can turn positive.", "Counting from the valence-band top, the study from r²SCAN's energies, in the same gap, has (0/−1) not settled; (−1/−2) at 0.49 eV. That study's energy at a charge of −1 isn't plain r²SCAN's, whose self-interaction tends to spread a carrier. The trapped hole's energy is taken from its orbital, as calculated in the same structure without that carrier.", "At a charge of −2, its 12 nearest O (at first 2.90 Å away) move about 0.1 Å outwards. At a charge of −1, with one unpaired electron and 37% of the atoms' spin on one Pt, its 12 nearest O (at first 2.90 Å away) move about 0.1 Å outwards.", "At a charge of −1 a carrier has a wide orbital, which in so small a cell gains up to 0.16 eV too much by exchange with itself, so it may be bound that much less. With self-interaction taken out, the study in r²SCAN traps a hole 0.49 eV from the valence-band top, at a charge of −1. Methods can differ by half an eV or more on such a carrier, even on one structure."]}, "run_times": {"this_property": ["Our DFT code, HSE06 single point (10 atoms, 4×4×4 k-mesh): 10 s on 16 vCPUs (AMD EPYC).", "Our DFT code, r²SCAN single point with band energies (10 atoms, 5×5×5 k-mesh, bands at 4 k-points): 10 s on 4 vCPUs (Intel Xeon).", "Our DFT code, r²SCAN DFPT Γ-point phonons, permittivity and Born charges with their ground state (10 atoms, 5×5×5 k-mesh, further k-points of its own for the field's response): 25 s on 16 vCPUs (AMD EPYC).", "pydefect, finite-size charge corrections, 23 runs: 1 to 3 s each on 4 vCPUs (AMD EPYC), summing to 47 s.", "Its runs, timed or not, include those on the perfect crystal, and the semilocal search for the defect's structures."]}}